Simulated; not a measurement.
{"formula": "CuSe2Cl", "space_group": "P2_1/c", "property": "band gap", "method": {"name": "HSE06, without phonons or spin–orbit coupling, but for the values that name the coupling", "program": "dft", "known_error": "In our tests on 80 compounds of Cu or Ag, HSE06 missed the measured gap by 0.35 eV on average, and was usually too narrow."}, "notes": ["HSE06's band edges were sought on its k-mesh, at points where the ground state's bands lie at or near their edges, and where its own levels pointed to a narrower gap. So a place that symmetry doesn't fix is usually taken from those bands, and is only rough.", "Coordinates of k are in the reciprocal axes of the conventional cell."], "structure": {"cell": {"a": 7.678, "b": 4.799, "c": 11.316, "beta": 116.76}, "sites": [["Cu", "4e", 0.1773, 0.1661, 0.2478], ["Se", "4e", 0.2948, -0.0004, 0.6494], ["Se", "4e", 0.4231, 0.6716, 0.846], ["Cl", "4e", 0.0943, 0.0828, 0.8872]], "relaxed_in": "r²SCAN+rVV10", "starting_structure": "a calculated one from the Materials Project"}, "values": {"band_gap_eV": 1.54, "gap_type": "indirect", "valence_top_at": "near k = (0.45, 0, −0.7)", "conduction_bottom_at": "Γ", "least_direct_gap_eV": 1.65, "least_direct_gap_at": "Γ", "band_gap_with_spin_orbit_eV": 1.53}, "measured": ["Measured: band gap 1.45 eV.", "Measured: optical gap 1.6 eV (single crystal, 298 K, spectral reflectance)."], "ground_state": {"method": "r²SCAN+rVV10", "program": "dft", "energy_above_hull_meV_per_atom": 0, "band_gap_eV": 0.71, "magnetic_order": "none"}, "notes_on_the_results": {"notes": ["The gap with spin–orbit coupling is HSE06's, less the 0.01 eV that the coupling takes from the gap in r²SCAN on this structure."]}, "run_times": {"this_property": ["HSE06 single point with band energies (16 atoms, 50 k-points, bands at 9 k-points): 94 s on 16 vCPUs (AMD EPYC).", "r²SCAN single point (16 atoms, 24 k-points): 21 s on 4 vCPUs (AMD EPYC).", "r²SCAN single point (16 atoms, 96 k-points): 13 s on 16 vCPUs (AMD EPYC).", "r²SCAN single point with band energies, 3 runs (16 atoms, 72 k-points): from 10 s (bands at 21 k-points) to 20 s (bands at 120 k-points) on 16 vCPUs (AMD EPYC), summing to 41 s.", "r²SCAN+SOC single point with band energies (16 atoms, 48 k-points, with a search for the band edges over many further k-points): 27 s on 16 vCPUs (AMD EPYC).", "Together these used 48 vCPU-minutes.", "Of these, the runs added for a study of the band edges with spin–orbit coupling (methods run: r²SCAN, r²SCAN+SOC) used 23 vCPU-minutes.", "A calculation may also rest on runs that weren't added for it."]}}